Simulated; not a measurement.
{"title": "PH₃(g) → PH₂* + H*, at two bonded surface atoms (bare Al and bare As) on GaAs(110)", "sort": "dissociative adsorption", "process": "epitaxy on GaAs from the vapour, or its doping, pretreatment or contamination", "equation": "PH₃(g) → PH₂* + H*", "surface": "GaAs(110): unreconstructed, and the face of cleavage rather than the usual one of growth. It is clean. The site is two bonded surface atoms (Al and As), which are bare. In the equation, * marks a group on the surface.", "molecules": ["phosphine"], "series": [{"series": "dissociative adsorption, as the site's atoms change (reaction: PH₃(g) → PH₂* + H*; crystal: GaAs; face: (110); cover of the other sites: none; site: two bonded surface atoms)", "what_changes": "the site's atoms", "here": "at two bonded surface atoms (bare Al and bare As)"}, {"series": "dissociative adsorption, as the reaction changes (crystal: GaAs; face: (110); cover of the other sites: none; at two bonded surface atoms (bare Al and bare As))", "what_changes": "the reaction", "here": "PH₃(g) → PH₂* + H*"}], "method": {"slab": "The slab has 5 atomic layers, and was built at the bulk's r²SCAN+rVV10 lattice constants. Its lowest layer is held, as is the underside's ending of H. The top's reconstruction and cover were chosen, and weren't tested against others. For this record DFT relaxed all but the 24 held atoms of the slab's 72 (AlGa₂₉As₃₀H₁₂), in a periodic cell of 11.98 by 11.30 Å at 90° (1.35 nm²) that is 25 Å high.", "dft": "Plane-wave PAW DFT in our DFT code, with a cutoff of 510 eV (around which the plane waves fade out), a 2×2 mesh of k-points shifted from Γ by 0.5 and 0.5 of a step, Gaussian smearing of 0.02 eV and a dipole correction. Each gas is one molecule in a box, at the same cutoff. Structures were converged on r²SCAN+rVV10's own forces, to 0.03 eV/Å unless a doubt says otherwise, by our optimiser, in which a learned potential only chooses the next point. Each energy is then a single point with a search for lower electronic states, magnetic ones included. The values in HSE06-D3(BJ), rev-vdW-DF2, RPBE and ωB97M-V are such single points on r²SCAN+rVV10's structures, and not those methods' own minima or saddles. RPBE has no dispersion term, so can put a state that dispersion binds, as it does a large adsorbed molecule, far too high.", "search": "Paths were searched with the potential PET-MAD (PET-MAD-S 1.6, learned from r²SCAN without spin), with D3(BJ) added. From 2 choices of reacting atoms it relaxed 100 poses with the bonds half made, tried to climb from 16 of them to saddles, and drove the bonds from 10 other starts, and found 11 paths, repeats included. The choices were of these sorts: PH₂ goes to the Al atom and H to the As atom; PH₂ goes to the As atom and H to the Al atom. 4 of the lowest paths were then tried in DFT. The record gives one that runs downhill from the gas if there is one, and otherwise the lowest, preferring those without side reactions. Each saddle has a negative curvature in DFT, and was followed down on both sides. A lower path, or another reaction altogether, may exist. Any barrier between the gas and the path's start wasn't searched for in DFT.", "zero_point_terms": "They are harmonic, from the vibrations of 10 atoms at and around the reacting bonds, with all the others held. Each is for r²SCAN+rVV10's own states, and needn't suit a method whose value is between others.", "warnings": "The optimiser's points go through the program's interface for dynamics, which can warn of a trajectory's energy whenever the search jumps to an unrelated structure. A real change of electronic state at a given structure shows against its single point, and is then listed as a doubt."}, "known_errors": ["This sort of step missed our check against measurements. Against 3 measured activation energies of hydrides' and HCl's sticking on Si(001) and Ge(001), with zero-point terms added and the lowest of our mechanisms for each, r²SCAN+rVV10 was off by 0.33 eV on average (98% of their mean size), and too low in each. On the same structures the error was 0.26 eV (77%) in HSE06-D3(BJ), 0.21 eV (62%) in rev-vdW-DF2, 0.19 eV (57%) in RPBE. An apparent activation energy of sticking is only a rough measure of the saddle's energy from the gas.", "In 94 random steps of this kind, a second search with two to four times the tries found a path more than 0.1 eV lower, or one with no barrier, in 6, where barriers averaged 1.0 eV. Six slower ones hadn't ended, and neither search can find a mechanism that wasn't among its routes.", "On our structures, mostly of non-metals, VASP's single points repeated 133 of r²SCAN+rVV10's barriers to 0.008 eV on average (1% of their mean size), and 159 reaction energies to 0.012 eV (1%). A finer k-mesh moved such values by under 0.01 eV on average (under 1%), and by 0.17 eV at most.", "Energies are electronic ones, extrapolated to no smearing, with no zero-point, thermal or entropy terms and no spin–orbit coupling. They hold for this slab and coverage, and the slab's size wasn't varied for this case."], "reacting_bonds": {"site_and_mechanism": "PH₂ goes to the Al atom and H to the As atom", "bonds_to_form": ["P73–Al5", "H74–As2"], "bonds_to_break": ["P73–H74"]}, "outcome": "One saddle was found on the path.", "values": [{"quantity": "barrier", "definition": "The energy of the saddle less that of the path's start.", "eV": {"r²SCAN+rVV10": 1.37, "HSE06-D3(BJ)": 1.43, "rev-vdW-DF2": 1.32, "RPBE": 1.31, "ωB97M-V": 1.67}, "agreement": "The slab's 4 methods with dispersion span 0.35 eV, or 26% of r²SCAN+rVV10's value.", "zero_point_term_to_add_eV": {"r²SCAN+rVV10": -0.12}}, {"quantity": "saddle's energy from the gas", "definition": "The energy of the saddle less that of the reactants apart. It's negative where the saddle lies below the gas's level.", "eV": {"r²SCAN+rVV10": 0.37, "HSE06-D3(BJ)": 0.27, "rev-vdW-DF2": 0.48, "RPBE": 0.91, "ωB97M-V": 0.71}, "agreement": "The slab's 4 methods with dispersion agree on the sign, and span 0.44 eV, or 119% of r²SCAN+rVV10's value. RPBE, without dispersion, has the same sign as r²SCAN+rVV10.", "zero_point_term_to_add_eV": {"r²SCAN+rVV10": -0.04}}, {"quantity": "reverse barrier", "definition": "The energy of the saddle less that of the path's end.", "eV": {"r²SCAN+rVV10": 1.1, "HSE06-D3(BJ)": 1.17, "rev-vdW-DF2": 1.07, "RPBE": 1.08, "ωB97M-V": 1.44}, "agreement": "The slab's 4 methods with dispersion span 0.37 eV, or 34% of r²SCAN+rVV10's value.", "zero_point_term_to_add_eV": {"r²SCAN+rVV10": -0.06}}, {"quantity": "adsorption energy", "definition": "The energy of the path's start less that of the reactants apart. It's negative where the gas binds, before it reacts. Only places near the reacting sites were searched.", "eV": {"r²SCAN+rVV10": -1.0, "HSE06-D3(BJ)": -1.16, "rev-vdW-DF2": -0.84, "RPBE": -0.4, "ωB97M-V": -0.95}, "agreement": "The slab's 4 methods with dispersion agree on the sign, and span 0.32 eV, or 32% of r²SCAN+rVV10's value. RPBE, without dispersion, has the same sign as r²SCAN+rVV10.", "zero_point_term_to_add_eV": {"r²SCAN+rVV10": 0.08}}, {"quantity": "reaction energy", "definition": "The energy of the path's end less that of the reactants apart. It's negative where the step releases energy. The product is the minimum in which this path ends, and may not be the lowest.", "eV": {"r²SCAN+rVV10": -0.73, "HSE06-D3(BJ)": -0.89, "rev-vdW-DF2": -0.59, "RPBE": -0.17, "ωB97M-V": -0.73}, "agreement": "The slab's 4 methods with dispersion agree on the sign, and span 0.30 eV, or 41% of r²SCAN+rVV10's value. RPBE, without dispersion, has the same sign as r²SCAN+rVV10.", "zero_point_term_to_add_eV": {"r²SCAN+rVV10": 0.02}}], "rate_constants": {"about": "log₁₀ of rates in s⁻¹ over one saddle at one site, by harmonic transition-state theory. Each takes its method's energies, and r²SCAN+rVV10's quantum vibrations of the atoms that the zero-point terms cover, with those under 50 cm⁻¹ raised to that. The spread is that of the methods with dispersion. It isn't the whole error, since tunnelling, other paths, anharmonic motion and the other atoms' entropy are left out. None is given where a barrier is too low for the theory, or from a molecule that the method binds by under 3kT. They haven't been checked against measurements, and aren't rates of growth or etching.", "tables": [{"of": "From the gas over the saddle. It's for a free site and an ideal gas at 1 Torr, and holds while adsorbed molecules mostly desorb again. None is given where they would mostly fill the site.", "rates": [{"celsius": 400, "log10_per_second": {"r²SCAN+rVV10": -0.3, "HSE06-D3(BJ)": 0.4, "rev-vdW-DF2": -1.2, "RPBE": -4.4, "ωB97M-V": -2.9}, "spread_in_decades": 3.3}, {"celsius": 550, "log10_per_second": {"r²SCAN+rVV10": 0.3, "HSE06-D3(BJ)": 0.8, "rev-vdW-DF2": -0.5, "RPBE": -3.1, "ωB97M-V": -1.9}, "spread_in_decades": 2.7}, {"celsius": 700, "log10_per_second": {"r²SCAN+rVV10": 0.7, "HSE06-D3(BJ)": 1.2, "rev-vdW-DF2": 0.1, "RPBE": -2.1, "ωB97M-V": -1.1}, "spread_in_decades": 2.3}]}, {"of": "From the path's start over the saddle. The molecule can desorb instead, so this doesn't rank gases by how readily they react.", "rates": [{"celsius": 400, "log10_per_second": {"r²SCAN+rVV10": 3.0, "HSE06-D3(BJ)": 2.5, "rev-vdW-DF2": 3.4, "RPBE": 3.4, "ωB97M-V": 0.8}, "spread_in_decades": 2.6}, {"celsius": 550, "log10_per_second": {"r²SCAN+rVV10": 4.8, "HSE06-D3(BJ)": 4.4, "rev-vdW-DF2": 5.0, "RPBE": 5.1, "ωB97M-V": 2.9}, "spread_in_decades": 2.1}, {"celsius": 700, "log10_per_second": {"r²SCAN+rVV10": 6.0, "HSE06-D3(BJ)": 5.6, "rev-vdW-DF2": 6.2, "RPBE": 6.3, "ωB97M-V": 4.4}, "spread_in_decades": 1.8}]}, {"of": "Backwards from the path's end over the saddle.", "rates": [{"celsius": 400, "log10_per_second": {"r²SCAN+rVV10": 4.7, "HSE06-D3(BJ)": 4.2, "rev-vdW-DF2": 4.9, "RPBE": 4.8, "ωB97M-V": 2.2}, "spread_in_decades": 2.7}, {"celsius": 550, "log10_per_second": {"r²SCAN+rVV10": 6.2, "HSE06-D3(BJ)": 5.7, "rev-vdW-DF2": 6.3, "RPBE": 6.3, "ωB97M-V": 4.1}, "spread_in_decades": 2.2}, {"celsius": 700, "log10_per_second": {"r²SCAN+rVV10": 7.2, "HSE06-D3(BJ)": 6.8, "rev-vdW-DF2": 7.3, "RPBE": 7.2, "ωB97M-V": 5.4}, "spread_in_decades": 1.9}]}]}, "states": {"about": "All of these are r²SCAN+rVV10's, unless a key names another method. An atom's number is its place in the cell, and a bonded neighbour is any atom within about 1.3 times the sum of the covalent radii, which at a saddle can be a mere contact. Energies count from the surface before the step, with any arriving gas far away. An imaginary wavenumber is from DFT's curvature along a direction that the optimiser's model gave, so its size is a lower limit. Stiff vibrations are the harmonic ones above 1300 cm⁻¹, of the atoms around the reacting bonds alone. A slab's gap and edges are those of the whole thin slab at its k-points, surface states and underside included, so they aren't the material's own. Those points omit Γ, so they can overstate even the slab's gap, and serve only to compare states. Where a molecule has no bound empty level, its LUMO is a state of its box. The dipole is the whole cell's, and is positive where its positive end is on top.", "in_order": [{"state": "the surface before the step", "is": "a minimum", "bonded_neighbours_Å": {"As2": "Ga4 2.42, Ga14 2.47, Al5 2.42", "Al5": "As17 2.41, As2 2.42, As3 2.42"}, "bader_charges_e": {"As2": -1.08, "Al5": 1.95}, "gap_eV": {"r²SCAN+rVV10": 1.74, "HSE06-D3(BJ)": 2.12}, "band_edges_from_the_vacuum_eV": {"r²SCAN+rVV10": {"highest_filled": -5.48, "lowest_empty": -3.74}, "HSE06-D3(BJ)": {"highest_filled": -5.66, "lowest_empty": -3.54}}, "dipole_e_Å": -0.11}, {"state": "the arriving gas", "is": "a molecule of PH₃", "lengths_Å": {"P73–H74": 1.42}, "stiff_vibrations_per_cm": [2395, 2403, 2405], "bonded_neighbours_Å": {"P73": "H74 1.42, H75 1.42, H76 1.42", "H74": "P73 1.42"}, "bader_charges_e": {"P73": 1.52, "H74": -0.51}, "homo_lumo_gap_eV": {"r²SCAN+rVV10": 6.77, "HSE06-D3(BJ)": 6.92}}, {"state": "the path's start", "is": "a minimum", "energy_eV": -1.0, "lengths_Å": {"P73–Al5": 2.47, "H74–As2": 3.8, "P73–H74": 1.41}, "stiff_vibrations_per_cm": [2423, 2453, 2470], "bonded_neighbours_Å": {"As2": "Ga4 2.41, Ga14 2.45, Al5 2.46", "Al5": "As17 2.44, As3 2.45, As2 2.46, P73 2.47", "P73": "H76 1.41, H74 1.41, H75 1.41, Al5 2.47", "H74": "P73 1.41"}, "bader_charges_e": {"As2": -1.07, "Al5": 2.06, "P73": 1.42, "H74": -0.49, "sum over the atoms from the gas": -0.04}, "gap_eV": {"r²SCAN+rVV10": 1.77, "HSE06-D3(BJ)": 2.16}, "dipole_e_Å": 0.33}, {"state": "the saddle", "is": "a saddle", "energy_eV": 0.37, "lengths_Å": {"P73–Al5": 2.38, "H74–As2": 1.74, "P73–H74": 1.84}, "angles_deg": {"H74–P73–Al5": 77, "P73–H74–As2": 119}, "imaginary_wavenumber_per_cm": 865, "stiff_vibrations_per_cm": [2363, 2430], "bonded_neighbours_Å": {"As2": "H74 1.74, Ga4 2.41, Ga14 2.46, Al5 2.49", "Al5": "P73 2.38, As17 2.43, As3 2.45, As2 2.49", "P73": "H75 1.41, H76 1.42, H74 1.84, Al5 2.38", "H74": "As2 1.74, P73 1.84"}, "bader_charges_e": {"As2": -0.9, "Al5": 2.09, "P73": 0.51, "H74": 0.02, "sum over the atoms from the gas": -0.45}, "gap_eV": {"r²SCAN+rVV10": 1.79, "HSE06-D3(BJ)": 2.19}, "dipole_e_Å": 0.01}, {"state": "the path's end", "is": "a minimum", "energy_eV": -0.73, "lengths_Å": {"P73–Al5": 2.34, "H74–As2": 1.51, "P73–H74": 4.14}, "stiff_vibrations_per_cm": [2194, 2364, 2376], "bonded_neighbours_Å": {"As2": "H74 1.51, Ga4 2.43, Ga14 2.47, Al5 2.54", "Al5": "P73 2.34, As3 2.45, As17 2.49, As2 2.54", "P73": "H75 1.42, H76 1.42, Al5 2.34", "H74": "As2 1.51"}, "bader_charges_e": {"As2": -0.53, "Al5": 2.09, "P73": 0.3, "H74": -0.2, "sum over the atoms from the gas": -0.9}, "gap_eV": {"r²SCAN+rVV10": 1.79, "HSE06-D3(BJ)": 2.18}, "dipole_e_Å": -0.26}]}, "structures": {"about": "Positions in Å of the reacting groups and the atoms that hold them, with the vacuum along +z. The slab is periodic in its plane, so two bonded atoms may be printed a cell apart. The minima and saddles are r²SCAN+rVV10's.", "the path's start": "As2 3.99 1.15 15.49; As3 8.00 1.13 15.48; Ga4 2.01 2.33 14.83; Al5 6.01 2.48 15.05; Ga14 3.99 -0.03 13.34; As17 5.99 4.15 13.27; P73 6.10 3.79 17.14; H74 5.83 2.99 18.27; H75 5.21 4.87 17.36; H76 7.32 4.38 17.53", "the saddle": "As2 4.01 1.31 15.22; As3 7.99 1.14 15.49; Ga4 1.90 2.40 14.79; Al5 6.10 2.66 15.15; Ga14 3.99 -0.18 13.26; As17 6.01 4.19 13.27; P73 5.36 3.06 17.38; H74 4.41 1.56 16.90; H75 4.34 4.03 17.32; H76 6.19 3.64 18.37", "the path's end": "As2 4.03 1.43 15.13; As3 8.01 1.08 15.51; Ga4 1.83 2.41 14.80; Al5 6.19 2.73 15.40; Ga14 4.00 -0.11 13.20; As17 6.00 4.10 13.34; P73 6.05 3.71 17.53; H74 3.81 0.46 16.27; H75 5.42 4.91 17.09; H76 7.36 4.26 17.43"}, "run_times": ["relaxations with the learned potential PET-MAD and D3(BJ) (72 atoms): 17 s on 8 vCPUs (AMD EPYC).", "search for the step's paths with the learned potential PET-MAD and D3(BJ) (76 atoms): 1,288 s on 16 vCPUs (AMD EPYC).", "r²SCAN+rVV10 relaxation in our DFT code, with the learned potential PET-MAD choosing the steps, 4 runs (72 to 76 atoms): 63 to 301 s each on 16 vCPUs (AMD EPYC, Intel Xeon).", "r²SCAN+rVV10 single point in our DFT code, with a search for lower electronic states, 7 runs (72 to 76 atoms): 130 to 373 s each on 16 vCPUs (AMD EPYC, Intel Xeon).", "r²SCAN+rVV10 relaxation of a molecule in our DFT code, with the learned potential PET-MAD choosing the steps, 2 runs (4 atoms): 12 to 22 s each on 8 vCPUs (AMD EPYC).", "r²SCAN+rVV10 single point of a molecule in our DFT code, with a search for lower electronic states (4 atoms): 16 s on 8 vCPUs (AMD EPYC).", "r²SCAN+rVV10 search for saddles and their ends in our DFT code, with the learned potential PET-MAD choosing the steps (76 atoms): 1,339 s on 16 vCPUs (AMD EPYC).", "rev-vdW-DF2 single point of a molecule in our DFT code, with a search for lower electronic states (4 atoms): 9 s on 8 vCPUs (AMD EPYC).", "RPBE single point of a molecule in our DFT code, with a search for lower electronic states (4 atoms): 6 s on 8 vCPUs (AMD EPYC).", "HSE06-D3(BJ) single point of a molecule in our DFT code, with a search for lower electronic states (4 atoms): 10 s on 8 vCPUs (AMD EPYC).", "ωB97M-V single point of a molecule in our DFT code, with a search for lower electronic states (4 atoms): 29 s on 8 vCPUs (AMD EPYC).", "rev-vdW-DF2 single point in our DFT code, with a search for lower electronic states (72 atoms): 209 s on 16 vCPUs (Intel Xeon).", "RPBE single point in our DFT code, with a search for lower electronic states (72 atoms): 77 s on 16 vCPUs (AMD EPYC).", "HSE06-D3(BJ) single point in our DFT code, with a search for lower electronic states (72 atoms): 35 s on one H100.", "ωB97M-V single point in our DFT code, with a search for lower electronic states (72 atoms): 60 s on one H100.", "rev-vdW-DF2 single points on 3 structures in our DFT code, with a search for lower electronic states (76 atoms): 424 s on 16 vCPUs (Intel Xeon).", "RPBE single points on 3 structures in our DFT code, with a search for lower electronic states (76 atoms): 213 s on 16 vCPUs (AMD EPYC).", "HSE06-D3(BJ) single points on 3 structures in our DFT code, with a search for lower electronic states (76 atoms): 1,793 s on 16 vCPUs (AMD EPYC).", "ωB97M-V single points on 3 structures in our DFT code, with a search for lower electronic states (76 atoms): 19,693 s on 16 vCPUs (Intel Xeon).", "r²SCAN+rVV10 force constants by finite differences in our DFT code, 4 runs (72 to 76 atoms): 498 to 2,513 s each on 16 vCPUs (AMD EPYC, Intel Xeon).", "r²SCAN+rVV10 force constants by finite differences in our DFT code (4 atoms): 36 s on 8 vCPUs (AMD EPYC)."]}